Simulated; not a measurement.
{"formula": "SrLaIrO6", "space_group": "P-31c", "property": "Bader charges", "method": {"name": "r²SCAN, with Bader's analysis of the density", "program": "our DFT code", "known_error": "In our tests on over 100 crystals, our DFT code's and VASP's mean charges of an element differed by 0.01 e in the median, and by about 0.3 e at most, in perchlorates, where our DFT code's match a calculation with all the electrons."}, "notes": ["A Bader charge is not an oxidation state: in a salt it's usually smaller, and in an alloy it also counts how the atoms share the space.", "Our own script averages the atoms' charges, and gives any maximum of the density on a bond between two like atoms of a non-metal or metalloid to those atoms.", "Electrons between the atoms, as in an electride, count as an atom's unless the density has a maximum there.", "The values leave out spin–orbit coupling.", "The remaining notes are on the crystal's structure and ground state.", "Without a U, r²SCAN can turn an insulating oxide or halide with moments into a metal.", "The magnetic orders were compared without spin–orbit coupling, which is strong on Ir, and can change which is lowest.", "r²SCAN can give a metal moments that are too large, or that the real one lacks, and can choose the wrong order."], "values": {"mean_charges_e": {"Sr": 1.67, "La": 2.18, "Ir": 2.42, "O": -1.05}, "mean_basin_volumes_Å3": {"Sr": 17.8, "La": 19.6, "Ir": 10.2, "O": 15.4}}, "structure": {"cell": {"a": 5.804, "c": 9.587}, "sites": [["Sr", "2b", 0, 0, 0], ["La", "2c", "1/3", "2/3", 0.25], ["Ir", "2d", "2/3", "1/3", 0.25], ["O", "12i", 0.0625, 0.3958, 0.6387]], "relaxed_in": "r²SCAN", "starting_structure": "a calculated one from the Alexandria database"}, "ground_state": {"method": "r²SCAN", "program": "our DFT code", "energy_above_hull_meV_per_atom": 125, "magnetic_order": "ferromagnetic"}, "run_times": {"this_property": ["Our DFT code, r²SCAN single point with Bader charges (18 atoms, 320 k-points, spin-polarised): 64 s on 16 vCPUs (AMD EPYC)."]}}